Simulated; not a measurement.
{"formula": "Pb5As3O9Cl", "space_group": "P6_3/m", "property": "band gap under pressure", "method": {"name": "r²SCAN, from cells of slightly less and more volume with the shape and atoms relaxed, at 0 K", "program": "dft", "known_error": "In our tests of r²SCAN on nine mostly stiff crystals without moments, the gap's dE/d ln V was on average 1.0 eV from the measured one and its dE/dP 7 meV per GPa, though a soft crystal's error per GPa can be many times that."}, "notes": ["The slopes leave out spin–orbit coupling, which can change them.", "The remaining notes are on the crystal's structure and ground state.", "The gap in r²SCAN is typically 20 to 30% too narrow, by our tests.", "With spin–orbit coupling a gap in r²SCAN is usually too narrow, so it needn't be nearer the real one than the gap without."], "caution": "Some of these results are doubtful; see the notes after them.", "structure": {"cell": {"a": 10.394, "c": 7.064}, "sites": [["Pb", "4f", "1/3", "2/3", 0.0105], ["Pb", "6h", 0.0387, 0.2666, 0.25], ["As", "6h", 0.0156, 0.6007, 0.25], ["O", "6h", 0.1493, 0.5365, 0.25], ["O", "12i", 0.0954, 0.7243, 0.0603], ["Cl", "2b", 0, 0, 0]], "relaxed_in": "r²SCAN", "starting_structure": "a measured one from the Crystallography Open Database"}, "values": {"gap_slope_with_pressure_meV_per_GPa": -66.5, "gap_slope_with_log_volume_eV": 2.75, "least_direct_gap_slope_with_log_volume_eV": 1.61, "hydrostatic_bulk_modulus_GPa": 41.3}, "ground_state": {"method": "r²SCAN", "program": "dft", "energy_above_hull_meV_per_atom": 0, "band_gap_eV": 3.05, "band_gap_with_spin_orbit_eV": 2.79, "magnetic_order": "none"}, "notes_on_the_results": {"notes": ["With 2% less and more volume (steps of 0.02 in ln V), and the shape and atoms relaxed, the pressure changes by +0.88 and −0.77 GPa, which is a bulk modulus of 41.3 GPa. Each 1% of volume changes a by 0.38% and c by 0.23%.", "The r²SCAN gap changes by −57 meV when squeezed and by +53 meV when stretched, so dE/d ln V is 2.75 eV and dE/dP is −66.5 meV per GPa.", "The least direct gap changes by −34 meV when squeezed and by +30 meV when stretched, so its dE/d ln V is 1.61 eV and its dE/dP is −39.0 meV per GPa.", "Its elastic constants didn't settle whether the structure is mechanically stable, and these results are for it with its symmetry kept.", "The remaining notes are on the crystal's structure and ground state.", "The ground state's band edges weren't searched for again with spin–orbit coupling, so its gap with that may be too wide."]}, "run_times": {"this_property": ["r²SCAN relaxation in a fixed cell, 7 runs (36 atoms, 96 k-points): from 16 s (1 step) to 55 s (6 steps) on 16 vCPUs (AMD EPYC), summing to 3.6 min.", "r²SCAN single point with band energies, 3 runs (36 atoms, 36 k-points, bands at 23 k-points): 18 to 20 s each on 16 vCPUs (AMD EPYC), summing to 56 s.", "Together these used 73 vCPU-minutes."]}}